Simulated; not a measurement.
{"formula": "Rb3CeF7", "space_group": "Cm", "property": "electric field gradients and quadrupole couplings", "method": {"name": "r²SCAN", "program": "dft", "known_error": "In our tests on 74 crystals, 83 quadrupole couplings of various elements lay typically 10% from the measured ones, and within 25% four times in five, though small ones can be far off."}, "notes": ["The gradients are for atoms at rest. Vzz is the tensor's principal value of largest size. A coupling is the size of eQVzz/h, for the isotope's tabulated quadrupole moment Q (Stone, IAEA, INDC(NDS)-0833, 2021). A site's number counts its element's sites in the structure's order.", "Spin–orbit coupling is left out, which can move the gradients at and beside Ce. In our tests it moved some heavy elements' by next to nothing, and Bi's in Bi₂Se₃ by over half.", "The remaining notes are on the crystal's structure and ground state.", "The gap of a halide in r²SCAN is typically 25 to 35% too narrow, by our tests."], "values": {"sites": {"Rb1": {"Vzz_1e21_V_per_m2": 6.62, "asymmetry": 0.28, "Vzz_axis": "at 80° to its shortest bond (to F)", "isotope": "87Rb", "quadrupole_coupling_size_MHz": 21.4, "highest_NQR_line_MHz": 10.8}, "Rb2": {"Vzz_1e21_V_per_m2": 6.22, "asymmetry": 0.6, "Vzz_axis": "at 65° to its shortest bond (to F)", "isotope": "87Rb", "quadrupole_coupling_size_MHz": 20.1, "highest_NQR_line_MHz": 10.6}, "Ce": {"Vzz_1e21_V_per_m2": 1.49, "asymmetry": 0.55}, "F1": {"Vzz_1e21_V_per_m2": 3.41, "asymmetry": 0.21}, "F2": {"Vzz_1e21_V_per_m2": 3.38, "asymmetry": 0.41}, "F3": {"Vzz_1e21_V_per_m2": 2.72, "asymmetry": 0.73}, "F4": {"Vzz_1e21_V_per_m2": 2.72, "asymmetry": 0.65}, "F5": {"Vzz_1e21_V_per_m2": 3.26, "asymmetry": 0.61}}}, "structure": {"cell": {"a": 9.018, "b": 8.588, "c": 7.345, "beta": 124.54}, "sites": [["Rb", "2a", 0, 0, 0], ["Rb", "4b", 0.0035, 0.2648, 0.5138], ["Ce", "2a", 0.4556, 0, 0.9792], ["F", "2a", 0.1523, 0, 0.7618], ["F", "2a", 0.366, 0, 0.2068], ["F", "2a", 0.6357, 0, 0.8621], ["F", "4b", 0.1308, 0.3197, 0.2251], ["F", "4b", 0.3726, 0.2152, 0.7746]], "relaxed_in": "r²SCAN", "starting_structure": "a calculated one from the Alexandria database"}, "ground_state": {"method": "r²SCAN", "program": "dft", "energy_above_hull_meV_per_atom": 6, "magnetic_order": "none"}, "run_times": {"this_property": ["r²SCAN single point with electric field gradients (11 atoms, 180 k-points): 59 s on 4 vCPUs (Intel Xeon)."]}}